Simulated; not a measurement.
{"formula": "KAgHgSe2", "space_group": "C2/m", "property": "effective masses", "method": {"name": "r²SCAN+rVV10 without spin–orbit coupling or phonons, as the bare bands' conductivity masses, averaged over each edge's carriers at 300 K", "program": "The DFT code and BoltzTraP2 26.3.1"}, "notes": ["A carrier's mass is the harmonic mean over directions.", "The distance to the next band is the least at one k-point, among the states within 0.1 eV of the edge.", "The remaining notes are on the crystal's structure and ground state.", "r²SCAN+rVV10 puts Cu's and Ag's filled d levels too high, so such a compound's gap is typically 0.6 to 1.1 eV too narrow, and can close."], "caution": "Some of these results are doubtful; see the notes after them.", "values": {"electron_mass_mₑ": 0.17, "electron_masses_by_direction_mₑ": {"along b": 0.09, "at 14° from [101]": 0.22, "at 19° from [10−1]": 0.48}, "electron_density_of_states_mass_mₑ": 0.19, "effective_density_of_conduction_states_at_300_K_per_cm3": 2.2e+18, "conduction_bottom_at": "Γ", "distance_to_the_next_conduction_band_eV": 1.23, "hole_mass_mₑ": 0.4, "hole_masses_by_direction_mₑ": {"along b": 0.14, "at 2° from the normal to the bc plane": 2.5, "at 2° from c": 15}, "hole_density_of_states_mass_mₑ": 1.3, "effective_density_of_valence_states_at_300_K_per_cm3": 3.7e+19, "valence_top_at": "Γ", "distance_to_the_next_valence_band_eV": 0.3}, "structure": {"cell": {"a": 15.399, "b": 4.31, "c": 8.432, "beta": 99.15}, "sites": [["K", "4i", 0.2371, 0, 0.2316], ["Ag", "4i", 0.0971, 0, 0.5639], ["Hg", "4i", 0.4814, 0, 0.2169], ["Se", "4i", 0.1126, 0, 0.8826], ["Se", "4i", 0.3717, 0, 0.5945]], "relaxed_in": "r²SCAN+rVV10", "starting_structure": "a calculated one from the Alexandria database"}, "ground_state": {"method": "r²SCAN+rVV10", "program": "dft", "energy_above_hull_meV_per_atom": 37, "magnetic_order": "none"}, "notes_on_the_results": {"notes": ["The gap of these bands, 0.42 eV, is well under HSE06's with spin–orbit coupling, 0.92, so a light band's mass is probably too light.", "The remaining notes are on the crystal's structure and ground state.", "The crystal's relaxation moved far from the starting structure."], "on_the_method": {"known_error": "These bands' gap is far from HSE06's, which our tests don't cover, and a light band's mass can then be off by a factor of two or more."}}, "run_times": {"this_property": ["r²SCAN+rVV10 single point with band energies, 6 runs (10 atoms, 80 k-points): from 11 s to 33 s (both of those: bands at 320 k-points) on 16 vCPUs, summing to 2.0 min.", "BoltzTraP2, band interpolation and Boltzmann transport (10 atoms, 3 bands, 673 irreducible k-points): 23 s on 4 vCPUs (AMD EPYC).", "Together these used 34 vCPU-minutes."]}}